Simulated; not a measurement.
{"formula": "SrCa2LaIr", "space_group": "P4/mmm", "property": "surface energy and work function", "of": {"face": "(1 0 0)", "termination": "half a plane of SrCa, with CaLaIr at 2.90 Å beneath it as cut"}, "method": {"name": "r²SCAN on a slab", "program": "dft"}, "notes": ["The cut leaves half of one plane on each side, and a face that ends in a whole plane can have very different values.", "The cut breaks 12.5 Sr–Ca (4.00 Å), 6.3 Sr–La (4.09 Å) and 3.1 Ca–Ir (2.90 Å) bonds per nm², for the two new faces together.", "The slab is bare and stoichiometric. A learned potential (PET-OMat) chose its cut and starting positions, from which r²SCAN relaxed it.", "The values leave out spin–orbit coupling."], "caution": "Some of these results are doubtful; see the notes after them.", "structure": {"cell": {"a": 5.791, "c": 5.519}, "sites": [["Sr", "1a", 0, 0, 0], ["Ca", "2e", 0, 0.5, 0.5], ["La", "1c", 0.5, 0.5, 0], ["Ir", "1d", 0.5, 0.5, 0.5]], "relaxed_in": "r²SCAN", "starting_structure": "a calculated one from the Alexandria database", "slab": {"atoms": 30, "thickness_A": 17.4, "surface_cell": {"a": 5.79, "b": 11.04, "gamma": 90.0}}}, "values": {"surface_energy_J_per_m2": null, "work_function_eV": null}, "ground_state": {"method": "r²SCAN", "program": "dft", "energy_above_hull_meV_per_atom": 28, "magnetic_order": "none"}, "notes_on_the_results": {"notes": ["More than 3.5 Å below the face, neighbouring atoms move 0.5 Å against each other as the slab relaxes, so it may no longer be a piece of this crystal. So its figures are unreliable, and none is given as a value."], "on_the_method": {"known_error": "None applies, since it gives no value."}}, "run_times": {"this_property": ["The learned potential PET-OMat, first guess at the structure, which DFT may not use (5 atoms): 11 s on 4 vCPUs (AMD EPYC).", "The learned potential PET-OMat, screening and relaxations of candidate slabs, 4 runs (at most 112 atoms): from 25 s (1 face) to 5.6 min (12 faces) on 16 vCPUs, summing to 7.2 min.", "r²SCAN relaxation in a fixed cell, 5 runs (cell with vacuum): from 19 s (15 atoms, 49 k-points, 4 steps) to 2.2 min (30 atoms, 28 k-points, 6 steps) on 16 vCPUs, summing to 5.7 min.", "r²SCAN single point, 7 runs: from 21 s (15 atoms, 100 k-points, cell with vacuum) to 2.2 min (30 atoms, 50 k-points, cell with vacuum) on 16 vCPUs, summing to 6.3 min.", "r²SCAN single point, 3 runs (5 atoms): from 31 s (1,200 k-points) to 67 s (1,120 k-points) on 4 vCPUs (Intel Xeon), summing to 2.5 min.", "Together these used 5.3 vCPU-hours.", "These runs were for 5 cuts of its faces together."]}}